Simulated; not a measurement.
{"material": "amorphous Si₇₁La₁₉Sr₁₀ oxide", "nominal_atomic_percent": {"La": 6.77, "O": 64.35, "Si": 25.31, "Sr": 3.57}, "how_its_cells_were_made": "The learned potential PET-MAD-S 1.6 cooled 6 melts of about 100 atoms (starting temperature 3700 to 4400 K) at 81 to 96 K/ps, with its pressure corrected to DFT's, to 45% of their starting temperature, and then to 300 K in a few ps. VASP, in r²SCAN+rVV10 without spin, then relaxed each glass's atoms and volume at 0 K. Springs kept the hot anions from pairing. So fast a quench leaves more disorder than a real glass has, and the composition may really crystallise or unmix.", "cell": "Number 3 of 6. One cell's values scatter about the glass's.", "atoms_in_the_cell": {"La": 6, "O": 65, "Si": 26, "Sr": 4}, "structure": {"method": "A learned potential's quench, last relaxed in r²SCAN+rVV10 by our DFT code.", "cubic_cell_side_angstrom": 11.403, "positions_angstrom": {"La": [[2.06, 11.08, 9.54], [4.8, 2.17, 4.15], [8.44, 1.55, 5.83], [2.67, 4.75, 6.21], [1.78, 9.49, 4.27], [7.26, 6.14, 10.6]], "O": [[7.18, 9.14, 2.08], [1.96, 3.02, 0.25], [2.38, 6.73, 7.51], [5.44, 2.81, 8.64], [7.85, 0.21, 1.52], [5.78, 3.44, 2.59], [7.41, 1.51, 3.75], [0.74, 3.73, 8.54], [0.17, 7.27, 0.3], [7.58, 6.23, 7.96], [9.23, 8.27, 7.12], [4.85, 3.87, 6.17], [9.86, 0.79, 3.31], [1.52, 9.02, 8.58], [0.36, 4.87, 5.88], [6.13, 1.66, 6.25], [4.47, 5.2, 1.12], [5.06, 7.61, 0.21], [8.05, 9.99, 5.45], [1.36, 1.13, 7.17], [6.12, 6.76, 2.41], [1.02, 5.03, 10.53], [7.0, 4.44, 0.63], [9.84, 10.89, 7.0], [3.36, 9.57, 11.33], [3.06, 11.37, 5.59], [5.42, 5.24, 9.7], [0.8, 0.57, 4.55], [2.89, 5.43, 4.1], [1.14, 7.43, 3.52], [1.62, 5.59, 1.7], [9.44, 3.6, 4.9], [10.7, 2.54, 6.87], [10.7, 9.22, 5.09], [3.48, 7.32, 2.38], [3.98, 8.22, 9.14], [5.27, 10.92, 1.22], [10.86, 0.99, 8.92], [7.36, 3.72, 7.01], [2.57, 2.52, 5.25], [7.69, 8.43, 9.27], [0.73, 1.46, 1.99], [9.22, 6.28, 1.05], [9.42, 10.42, 9.59], [3.17, 10.24, 2.63], [8.8, 2.57, 1.61], [0.23, 10.31, 2.66], [1.52, 1.9, 9.54], [3.31, 2.07, 2.44], [9.65, 4.9, 7.23], [3.18, 3.93, 9.44], [7.16, 10.13, 11.03], [6.04, 8.6, 4.33], [9.32, 8.63, 0.04], [5.06, 3.02, 11.21], [9.71, 6.63, 9.83], [6.6, 8.35, 6.9], [3.85, 11.15, 8.17], [3.36, 9.03, 6.63], [2.76, 0.47, 0.5], [8.24, 4.23, 9.47], [8.31, 7.28, 3.7], [2.61, 7.02, 11.03], [8.27, 1.13, 8.37], [5.45, 10.5, 5.99]], "Si": [[3.64, 10.65, 1.19], [6.81, 10.43, 1.18], [6.53, 9.37, 5.65], [5.86, 3.01, 7.07], [8.48, 1.35, 2.55], [7.82, 7.8, 7.77], [0.41, 2.13, 8.14], [5.53, 3.96, 1.1], [8.22, 4.71, 7.96], [1.88, 1.16, 5.63], [8.43, 9.42, 10.33], [9.53, 0.19, 8.47], [3.75, 8.09, 10.73], [4.75, 3.8, 9.76], [9.54, 9.54, 6.1], [10.0, 7.09, 11.31], [4.73, 6.71, 1.58], [2.2, 1.86, 1.33], [6.98, 7.93, 3.17], [1.71, 3.51, 10.05], [1.38, 6.16, 0.22], [4.0, 10.56, 6.71], [2.24, 6.36, 3.0], [10.45, 3.99, 6.08], [0.04, 0.45, 3.05], [2.78, 8.2, 7.97]], "Sr": [[0.07, 6.23, 8.26], [7.78, 2.28, 10.73], [8.32, 4.69, 2.77], [10.29, 8.23, 2.78]]}}, "density": {"method": "The volume that VASP's r²SCAN+rVV10 gave after the learned potential's quench.", "known_error": "It was 4% from the measured density (root mean square) in 45 oxide glasses and dense films.", "g_per_cm3": 3.31}, "thermal_conductivity": {"method": "Calculated by the harmonic theory of Allen and Feldman, in r²SCAN+rVV10 without spin, by our plane-wave PAW DFT code. That relaxed the cell's atoms again at its volume, to 0.003 eV/Å, and found its force constants by perturbation theory, at 500 eV and Γ. They were interpolated to 4×4×4 wavevectors, with the long-ranged forces of the Born charges. A mode's diffusivity sums its couplings to the others by the heat flux, and we gave that sum's delta function a Gaussian's standard deviation of 1.3 meV, which is four spacings of the lower half of the modes. The modes have Bose–Einstein statistics, and the structure is frozen at every temperature. Anharmonicity, the long free paths of sound waves, any electrons' heat and a film's interfaces are left out.", "known_error": "It usually reads low, and it failed its check on films. For about 55 bulk oxide glasses at room temperature, it gave a median 0.8 of the measured value, and 0.65 to 1.1 for eight in ten. About a quarter of those were measured as diffusivities, which we multiplied by our own heat capacities. For 19 oxide and nitride films the median was 0.8 too, but that range was 0.5 to 1.6, and it predicted the changes between one laboratory's films no better than assuming none. In–Zn and In–Ga–Zn oxides read 0.45 to 0.75, and no oxide of Hf or Zr could be checked. Other temperatures are nearly unchecked, and the cold values can be much lower still, as Si₃N₄'s was at 100 K.", "cautions": ["Some of these results are doubtful; see the notes after them."], "at_300_k_w_per_m_k": 0.728, "along_x_y_and_z_at_300_k_w_per_m_k": [0.72, 0.682, 0.781], "by_temperature_w_per_m_k": {"100 K": 0.384, "150 K": 0.515, "200 K": 0.609, "250 K": 0.677, "300 K": 0.728, "400 K": 0.798, "500 K": 0.842, "600 K": 0.87}, "notes_on_the_results": {"cautions": ["In this cell, some interpolated modes away from Γ are imaginary, and are left out."]}}, "dielectric_response": {"method": "Perturbation theory in r²SCAN+rVV10 by our DFT code, on a shifted 2×2×2 mesh, with the ions' part from the harmonic modes at Γ. One soft mode can dominate that part in a cell.", "known_error": "These weren't themselves checked against measurements. In 356 oxide cells both constants were a median 2% above those of a method in VASP, whose static constant erred by about 25% against measured oxides. That one was 1.6 to 1.8 times too high for five of nine films with much La or Zr, and only 0.4 to 0.6 of the four highest measured constants, those of Nb₂O₅, SrTa₂O₆, LaLuO₃ and a bismuth borate.", "electronic_dielectric_constant": 2.6, "static_dielectric_constant": 7.03, "mean_born_charges_e": {"La": 3.84, "O": -1.8, "Si": 3.23, "Sr": 2.45}}, "run_times": ["r²SCAN+rVV10 relaxation, perturbation theory with a field and Allen–Feldman sums in our DFT code (101 atoms): 521 s on 16 vCPUs (AMD EPYC)."]}